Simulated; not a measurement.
{"formula": "RuAsP", "space_group": "Pmn2_1", "property": "point defect", "of": {"defect": "Ge on P's site"}, "method": {"name": "r²SCAN supercell at one k-point, searched from several starting structures in PBEsol, corrected for its size, and set against HSE06's band edges", "program": "VASP 6.6.1, with our DFT code for the band edges and the permittivity, and pydefect 0.10.1 for the correction", "known_error": "Twenty-four acceptors' levels were 0.26 eV from measured ones on average, and mostly too deep; formation energies were 0.5 eV off for Schottky and Frenkel pairs, nearly all in halides, and a like calculation of neutral oxygen vacancies was 0.8 eV off."}, "notes": ["Charges from +1 to −1 were calculated, in a supercell of 48 atoms whose images lie 10.0 Å apart. There, at one mean-value k-point, away from Γ, VASP relaxed eight defect structures with PBEsol, and then, with r²SCAN, the best at each charge that the defect held. A relaxation stops, often at its first step in the second functional, once it is predicted to gain under 4 meV more in the first or 8 meV in the second, and that gain is counted. One that runs out of steps may have up to 50 meV left. The size correction (after Kumagai and Oba) uses a static permittivity of 28 to 34 by axis.", "This method can miss carriers that trap themselves on low-spin Co in its oxides, so it may miss one on Ru here, and a shallow level may in truth be deep.", "Only the nearest neighbours are listed, so longer bonds may be left out."], "caution": "Some of these results are doubtful; see the notes after them.", "structure": {"cell": {"a": 2.946, "b": 6.063, "c": 5.273}, "sites": [["Ru", "2a", 0, 0.236, 0], ["As", "2a", 0, 0.6229, 0.1542], ["P", "2a", 0, 0.8838, 0.8204]], "relaxed_in": "r²SCAN", "starting_structure": "a calculated one from the Open Quantum Materials Database"}, "values": {"host_band_gap_eV": 1.0, "stable_charges": [0, -1], "transition_levels": [{"charges": "0/-1", "above_valence_band_eV": 0.01, "below_conduction_band_eV": 0.99, "kind": "shallow acceptor"}], "formation_energy_with_fermi_level_at_valence_band_top_eV": {"0": 1.18, "-1": 1.19}, "formation_energy_with_fermi_level_in_mid_gap_eV": 0.69, "growth_for_these_energies": {"favours_the_defect": "most", "chemical_potentials_from_elements_at_0_K_eV": {"Ge": 0.0, "P": -0.63}, "in_equilibrium_with": ["the phases into which the crystal would decompose, in its place", "elemental Ge", "solid RuP₂ from the Materials Project", "solid Ru₂Ge₃ from the Materials Project"]}}, "ground_state": {"method": "r²SCAN", "program": "our DFT code", "energy_above_hull_meV_per_atom": 6, "magnetic_order": "none"}, "notes_on_the_results": {"notes": ["Aligned by the mean electrostatic potential, HSE06's valence-band top lies 0.41 eV below r²SCAN's, and its conduction-band bottom 0.10 eV above r²SCAN's, whose gap is 0.49 eV with the supercell's settings. Unless it is said below, a deep level stays put while those edges move, so its depth changes by that edge's shift.", "The level (0/−1) is shallow: no deeper state of its hole was found by a search that began in PBEsol, and a hydrogen-like model with a calculated band mass of 0.34 free-electron masses binds it by under 0.01 eV.", "At a charge of −1, it has 3 Ru at 2.41 to 2.48 Å, 1 As at 2.41 Å and 2 P at 2.91 Å, where P had 3 Ru at 2.35 Å, 1 As at 2.37 Å and 2 P at 2.95 Å.", "These energies put the crystal 6 meV per atom above its competing phases of other formulas, which is within the functional's error, so it is taken as level with them, which narrows the chemical potentials' range or fixes them.", "With the Fermi level at the valence-band top, the formation energy is 1.46 eV at a charge of +1. By these runs that charge is never stable, and in a larger cell the defect may not keep it.", "The remaining notes are on the crystal's structure and ground state.", "In r²SCAN, a gap as narrow as this crystal's is often half the real one, or less."]}, "run_times": {"this_property": ["Our DFT code, r²SCAN single point (6 atoms, 108 k-points): 7 s on 4 vCPUs (Intel Xeon).", "Our DFT code, HSE06 single point with band energies (6 atoms, 225 k-points, bands at 7 k-points): 1.9 min on 16 vCPUs (Intel Xeon).", "Our DFT code, r²SCAN single point with band energies (6 atoms, 250 k-points, bands at 4 k-points): 13 s on 4 vCPUs (Intel Xeon).", "Our DFT code, r²SCAN DFPT Γ-point phonons, permittivity and Born charges with their ground state (6 atoms, 240 k-points, further k-points of its own for the field's response): 24 s on 16 vCPUs (AMD EPYC).", "pydefect, finite-size charge corrections, 8 runs: 1 to 3 s each on 4 vCPUs (AMD EPYC), summing to 16 s.", "Its runs, timed or not, include those on the perfect crystal, and any on an element, but not those behind its hull of competing phases."]}}